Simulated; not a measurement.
{"formula": "AgInMo2O8", "space_group": "P-3m1", "property": "quasiparticle band gap", "method": {"name": "G₀W₀ from r²SCAN with the DFT code's correction for the incomplete basis, without phonons or spin–orbit coupling, but for the values that name the coupling", "program": "The DFT code, with the basis correction from", "known_error": "In our tests on 29 compounds of Ag, G₀W₀ from r²SCAN with the basis correction and the self-energy's diagonal alone missed 16 measured band gaps by 0.2 eV on average (by 7% in the median) and by 0.4 at worst, and was too wide in 4 and too narrow in 12. It lay from 0.27 eV below to 0.70 eV above the 13 measured optical gaps, which excitons can lower, and differed from them by 9% in the median. Spin–orbit coupling was included in those tests."}, "notes": ["For the gap with spin–orbit coupling, each band edge is moved as the coupling moves it in r²SCAN.", "Excitons absorb light below this gap: by some tens of meV in a covalent semiconductor, by up to several tenths of an eV in an oxide, and by 1 to 4 eV where molecular ions or separate groups, such as NO₂⁻ or VO₄³⁻, hold them."], "caution": "The crystal's structure or ground state is in some doubt; see the notes after the results.", "values": {"band_gap_eV": 5.88, "gap_type": "indirect", "valence_top_at": "Γ", "conduction_bottom_at": "L", "least_direct_gap_eV": 6.0, "least_direct_gap_at": "M", "numerical_error_eV": 0.25, "quasiparticle_weight_at_valence_top": 0.76, "quasiparticle_weight_at_conduction_bottom": 0.79, "gap_between_the_same_states_in_r²SCAN_eV": 3.46, "gap_between_the_same_states_with_bare_exchange_eV": 14.4, "band_gap_with_spin_orbit_eV": 5.8, "least_direct_gap_with_spin_orbit_eV": 5.92}, "measured": ["Measured on AgIn(MoO4)2 (phase not stated): optical gap 2.25 eV (powder, nanostructure, hydrothermal nanosheets, from absorption edge, UV-vis diffuse reflectance).", "Measured on AgIn(MoO4)2 (phase not stated): optical gap 2.25 eV (powder, nanostructure, hydrothermal nanosheets, UV-vis diffuse reflectance)."], "structure": {"cell": {"a": 5.83, "c": 6.509}, "sites": [["Ag", "1a", 0, 0, 0], ["In", "1b", 0, 0, 0.5], ["Mo", "2d", "1/3", "2/3", 0.21], ["O", "2d", "1/3", "2/3", 0.9472], ["O", "6i", 0.1653, 0.8347, 0.2959]], "relaxed_in": "r²SCAN", "starting_structure": "a calculated one from the Alexandria database"}, "ground_state": {"method": "r²SCAN", "program": "dft", "energy_above_hull_meV_per_atom": 27, "band_gap_eV": 3.43, "magnetic_order": "none"}, "notes_on_the_results": {"notes": ["In r²SCAN the valence-band top lies elsewhere, at M. G₀W₀ puts the band there 0.06 eV below its own top.", "On 72 k-points, with the screening and the empty bands cut off at 100 eV, G₀W₀'s gap is an unconverged 5.63 eV between the final edge states. Extrapolating the mesh, from 36 and 72 points, changes that by 0.00 eV. The DFT code's own correction for the incomplete basis, taken from two further runs on that finer mesh, one without it and one with it and with the program's own choice of bands and screening cutoff, changes it by +0.25 eV. The numerical error is about ±0.25 eV, mostly from the basis. The basis's share of that error isn't measured for this crystal, but is taken as 40% of the correction, and at least 0.25 eV.", "The compact d levels of Ag converge very slowly with the basis in GW, so where they form a band edge, the gap rests on the DFT code's correction for that basis, and may be off by a few tenths of an eV.", "As is usual, this G₀W₀ takes only the self-energy's diagonal, and linearises the quasiparticle equation. The weights Z are from the runs without the basis correction.", "The DFT code gives the quasiparticle levels and their correction for the basis, and our own scripts extrapolate them in k-points and interpolate them onto a denser mesh of k-points.", "The remaining notes are on the crystal's structure and ground state.", "Another structure of this formula, one from the Materials Project in space group C2, lies 7 meV per atom below the crystal."]}, "run_times": {"this_property": ["G₀W₀@r²SCAN quasiparticle energies with their ground state, 2 runs (12 atoms, 489 bands, 100 eV screening cutoff): 27 s (18 k-points) and 37 s (36 k-points) on 4 vCPUs (Intel Xeon).", "G₀W₀@r²SCAN quasiparticle energies with their ground state (12 atoms, 72 k-points, 489 bands, 100 eV screening cutoff): 42 s on 16 vCPUs (Intel Xeon).", "r²SCAN single point with band energies, 2 runs (12 atoms, 4×4×4 k-mesh, bands at 7 k-points): 8 s each on 4 vCPUs (Intel Xeon).", "G₀W₀@r²SCAN quasiparticle energies without the basis correction, with their ground state (12 atoms, 72 k-points, 489 bands, 100 eV screening cutoff): 5.6 min on 4 vCPUs (Intel Xeon).", "G₀W₀@r²SCAN quasiparticle energies with the basis correction, with their ground state (12 atoms, 72 k-points, 327 bands, 100 eV screening cutoff): 4.6 min on 4 vCPUs (Intel Xeon).", "r²SCAN+SOC single point with band energies (12 atoms, 4×4×4 k-mesh, with a search for the band edges over many further k-points): 9 s on 16 vCPUs (Intel Xeon).", "Together these used 60 vCPU-minutes."]}}